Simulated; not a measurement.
{"formula": "Y5Rh2Sn", "space_group": "I4/mcm", "property": "orbital make-up of the electronic states", "method": {"name": "r²SCAN, with Löwdin's projections of the states", "program": "our DFT code", "known_error": "In our tests on 61 crystals, our DFT code and VASP agreed within 0.05 eV on a centre and 1 point on a share nine times in ten, but another choice of orbitals often changes a share by 10 to 60% of itself, and typically moves a centre by 0.1 eV, or by 0.3 for an early metal's d and 0.7 for a metal's p."}, "notes": ["Our DFT code projects the states on free atoms' orbitals, made orthogonal by Löwdin's method, and our own script averages over energy, so counts and shares are approximate.", "A shell's centre is the mean energy of the middle 80% of its filled states, over all its element's atoms, and its marks are the means around their 10% and 90% points. Its count includes its share of the bonds, so a formally empty shell has one too.", "Energies are from the Fermi level, and states are counted down to −12 eV, or −17 for Y 4d, Sn 5s and Sn 5p. A shell may have gaps between its marks, so its centre is a mean and needn't be a level. Weight in a distant band can pull a mark far out, and the centre too.", "Densities of states are of both spins, and are converged to about 5%, except beside narrow peaks and in dips. Those at the Fermi level are averaged over about 0.1 eV, so beside a steep edge they take in its tail.", "The rest of the states lies in shells that aren't named, such as most elements' outer s, or in no orbital, as between the atoms. Most metals' empty p shells aren't projected on, so their neighbours' counts and shares take in part of that weight.", "The d shell of Y is wide enough to take in part of the neighbours' states, so its weight in the filled states and at the Fermi level can be too high.", "These states are calculated without spin–orbit coupling, which would split Sn 5p."], "values": {"filled_shells": {"Y 4d": {"electrons_per_atom": 1.9, "centre_eV": -1.93, "lower_mark_eV": -3.7, "upper_mark_eV": -0.2}, "Rh 4d": {"electrons_per_atom": 8.4, "centre_eV": -2.55, "lower_mark_eV": -3.3, "upper_mark_eV": -1.6}, "Sn 5s": {"electrons_per_atom": 1.4, "centre_eV": -7.65, "lower_mark_eV": -7.9, "upper_mark_eV": -5.6}, "Sn 5p": {"electrons_per_atom": 3.3, "centre_eV": -2.18, "lower_mark_eV": -3.6, "upper_mark_eV": -0.8}}, "states_at_the_fermi_level_per_eV_per_atom": 0.91, "mean_states_per_eV_per_atom_in_ranges_from_the_fermi_level": {"−1.5 to 0 eV": 0.55, "−0.3 to 0 eV": 0.9, "0 to 0.3 eV": 0.98, "0 to 1.5 eV": 1.03}, "shares_at_the_fermi_level_percent": {"Y 4d": 69, "Rh 4d": 11, "Sn 5p": 5, "the rest": 16}, "states_at_the_fermi_level_per_eV_per_atom_of_its_element": {"Y 4d": 1.01, "Rh 4d": 0.38, "Sn 5s": 0.009, "Sn 5p": 0.36}}, "structure": {"cell": {"a": 7.771, "c": 13.45}, "sites": [["Y", "4c", 0, 0, 0], ["Y", "16l", 0.1583, 0.6583, 0.136], ["Rh", "8h", 0.3614, 0.8614, 0], ["Sn", "4a", 0, 0, 0.25]], "relaxed_in": "r²SCAN", "starting_structure": "a calculated one from the Alexandria database"}, "ground_state": {"method": "r²SCAN", "program": "our DFT code", "energy_above_hull_meV_per_atom": 33, "magnetic_order": "none"}, "notes_on_the_results": {"notes": ["Within 1.5 eV of the Fermi level the density of states, per eV and atom and averaged over about 0.1 eV, is highest (1.51) at +1.00 eV. Within 1.5 eV of the Fermi level it is lowest (0.11) at −1.10 eV."]}, "run_times": {"this_property": ["Our DFT code, r²SCAN single point with density of states (16 atoms, 6×6×6 k-mesh, 10×10×10 k-mesh for the density of states): 46 s on 16 vCPUs (AMD EPYC)."]}}